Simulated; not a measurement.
{"formula": "W2Mn3Si", "space_group": "P6_3/mmc", "property": "magnetocrystalline anisotropy and orbital moments", "method": {"name": "r²SCAN with spin–orbit coupling, in the projected form, by second variation, summed by tetrahedra, without the spins' canting", "program": "dft", "known_error": "On 20 ferromagnetic metals in our tests, given their measured structures and orders, it had the measured easy direction for 16 and the anisotropy constant within a factor of two for 10, but another order can reverse its sign. r²SCAN has no unique form for spins that can tilt. On 60 random magnets with small cells, in the DFT code but with smearing, older PAW data and coarser k-meshes, the spin–orbit part in its multicollinear form, which we trust less, differed from the projected form's by a median of 21%, and had the other sign for 6."}, "notes": ["With so heavy an element, second variation can be a third off a self-consistent result.", "The anisotropy is for 0 K, and includes the dipolar energy. We haven't tested the orbital moments against measurements.", "The remaining notes are on the crystal's structure and ground state.", "r²SCAN can give a metal moments that are too large, or that the real one lacks, and can choose the wrong order."], "structure": {"cell": {"a": 4.759, "c": 7.762}, "sites": [["W", "4f", "1/3", "2/3", 0.0624], ["Mn", "6h", 0.8294, 0.6588, 0.25], ["Si", "2a", 0, 0, 0]], "relaxed_in": "r²SCAN", "starting_structure": "a calculated one from the Materials Project"}, "values": {"anisotropy_constant_MJ_per_m3": 6.15, "anisotropy_energy_meV_per_magnetic_atom": 0.97, "easy_axis": "c", "direction_is_clear_of_the_k_point_error": true, "orbital_moments_μB": {"spins along c": {"W": 0.016, "Mn": 0.027}, "spins along a": {"W": -0.005, "Mn": 0.044}}}, "ground_state": {"method": "r²SCAN", "program": "dft", "energy_above_hull_meV_per_atom": 48, "magnetic_order": "antiferromagnetic"}, "notes_on_the_results": {"notes": ["In the calculated order, spins are parallel out to 2.44 Å, and opposed in half of the Mn–Mn pairs at 4.12 Å and in all at 4.74 Å. The real crystal's pattern can be another.", "Spin–orbit coupling is added to the collinear state by second variation. In r²SCAN the spin moments within atomic spheres are W ±0.07, Mn ±1.91 μB.", "The easy axis is c. Spins at right angles to it, along a, cost 0.97 meV per magnetic atom more, so K = 6.15 MJ/m³, to within about 0.19 from the k-points and how they are summed.", "In meV per magnetic atom, the energy along a less that along c is made of +1.06 from spin–orbit coupling in second variation with smearing, +0.00 from removing the smearing and −0.08 from the dipolar fields between the atoms (without a sample's shape). Half the change in each element's spin–orbit energy is W +0.90, Mn +0.08, Si +0.00. That splits what two elements cause together equally between them, and would add up to the first part if second order were exact.", "Orbital moments are means over a site's atoms, projected on orthogonalised (Löwdin) atomic orbitals, in second variation, and positive where parallel to the atom's spin.", "The dipolar part is summed over the spin density of the run without spin–orbit coupling. It leaves out each atom's field on itself, taking an atom to be all the points that lie nearest to it.", "In its projected form, r²SCAN sees the spin density only along the direction that is being tested, so a tilt of the spins away from that direction has no exchange field. Symmetry lets the spins cant when they lie along some of these directions. The projected form leaves out the energy of that canting, which can exceed the whole anisotropy, and reverse its sign.", "The finest k-mesh has 2,560 points. The directions' energies are summed on it by tetrahedra, which have no smearing but converge more slowly with the k-mesh. The density, the spin and orbital moments and the elements' shares have a Gaussian smearing of 0.1 eV. The PAW data and the cutoff, of 528 eV, are the defaults of the DFT code."]}, "run_times": {"this_property": ["r²SCAN single point (12 atoms, 320 k-points, spin-polarised): 24 s on 4 vCPUs (Intel Xeon).", "NumPy and SciPy, dipolar sum over the spin density: 6 s on 4 vCPUs (Intel Xeon).", "r²SCAN single point with force-theorem magnetic anisotropy, continued from the converged state (12 atoms, 320 k-points, 2,560-point k-mesh for the non-self-consistent bands, spin-polarised): 5.3 min on 4 vCPUs (Intel Xeon).", "Together these used 23 vCPU-minutes."]}}